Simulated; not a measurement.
{"formula": "Ba2VO4Cl", "space_group": "Pbcm", "property": "electric field gradients and quadrupole couplings", "method": {"name": "r²SCAN", "program": "dft", "known_error": "In our tests on 74 crystals, 83 quadrupole couplings of various elements lay typically 10% from the measured ones, and within 25% four times in five, though small ones can be far off."}, "notes": ["The gradients are for atoms at rest. Vzz is the tensor's principal value of largest size. A coupling is the size of eQVzz/h, for the isotope's tabulated quadrupole moment Q (Stone, IAEA, INDC(NDS)-0833, 2021). A site's number counts its element's sites in the structure's order.", "The remaining notes are on the crystal's structure and ground state.", "In our tests on thirteen oxides of pentavalent V, the gap in r²SCAN was from 13% narrower than the measured one to 30% wider, and more often wider."], "values": {"sites": {"Ba1": {"Vzz_1e21_V_per_m2": 11.8, "asymmetry": 0.32, "isotope": "137Ba", "quadrupole_coupling_size_MHz": 67.1, "highest_NQR_line_MHz": 34.1}, "Ba2": {"Vzz_1e21_V_per_m2": 12.6, "asymmetry": 0.02, "isotope": "137Ba", "quadrupole_coupling_size_MHz": 71.7, "highest_NQR_line_MHz": 35.9}, "V": {"Vzz_1e21_V_per_m2": 3.33, "asymmetry": 0.02, "isotope": "51V", "quadrupole_coupling_size_MHz": 4.18, "highest_NQR_line_MHz": 0.896}, "O1": {"Vzz_1e21_V_per_m2": 1.44, "asymmetry": 0.35, "isotope": "17O", "quadrupole_coupling_size_MHz": 0.89, "highest_NQR_line_MHz": 0.261}, "O2": {"Vzz_1e21_V_per_m2": 1.58, "asymmetry": 0.39, "isotope": "17O", "quadrupole_coupling_size_MHz": 0.977, "highest_NQR_line_MHz": 0.285}, "Cl": {"Vzz_1e21_V_per_m2": -1.8, "asymmetry": 0.47, "Vzz_axis": "at 82° to its shortest bond (to Ba)", "isotope": "35Cl", "quadrupole_coupling_size_MHz": 3.55, "highest_NQR_line_MHz": 1.84}}}, "structure": {"cell": {"a": 6.871, "b": 7.909, "c": 12.056}, "sites": [["Ba", "4c", 0.126, 0.25, 0], ["Ba", "4d", 0.3694, 0.5375, 0.25], ["V", "4c", 0.6284, 0.25, 0], ["O", "8e", 0.2233, 0.5826, 0.0296], ["O", "8e", 0.48, 0.2218, 0.6132], ["Cl", "4d", -0.0139, 0.3191, 0.25]], "relaxed_in": "r²SCAN", "starting_structure": "a guess, made by putting other elements into another crystal's structure, and relaxing or resizing it with learned potentials"}, "ground_state": {"method": "r²SCAN", "program": "dft", "energy_above_hull_meV_per_atom": 0, "magnetic_order": "none"}, "notes_on_the_results": {"notes": ["By Löwdin's projections, Cl's p orbital along the axis of Vzz holds 1.88 electrons, and the two across it 1.82 each on average. These counts move charge from anions to cations, so they compare only between sites with like neighbours, and to about 0.03 electron. In our tests an imbalance of under 0.2 electron followed the gradient poorly."]}, "run_times": {"this_property": ["r²SCAN single point with electric field gradients (32 atoms, 72 k-points): 21 s on 16 vCPUs (Intel Xeon).", "r²SCAN single point (32 atoms, 72 k-points): 39 s on 16 vCPUs (Intel Xeon).", "Together these used 16 vCPU-minutes."]}}